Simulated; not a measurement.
{"formula": "Cu2BeSnS4", "space_group": "I-42m", "property": "point defect", "of": {"defect": "Sm on Cu's site"}, "method": {"name": "HSE06 supercell at one k-point, with the atoms held where r²SCAN left them after a search in PBEsol, and corrected for its size, with the 4f electrons of Sm held in the core, as many as Sm³⁺ has", "program": "VASP 6.6.1, with our DFT code for the band gap and the permittivities, and pydefect 0.10.1 for the correction", "known_error": "This sort of defect wasn't checked systematically, but donors' levels deeper than 0.1 eV were 0.3 eV from measured ones on average, and anion vacancies' 0.5 eV; any level at which the 4f shell of Sm gains or loses an electron is missing, and so is any charge that needs one."}, "notes": ["Only the nearest neighbours are listed, so longer bonds may be left out.", "The remaining notes are on the crystal's structure and ground state.", "r²SCAN puts Cu's and Ag's filled d levels too high, so such a compound's gap is typically 0.6 to 1.1 eV too narrow, and can close."], "caution": "Some of these results are doubtful; see the notes after them.", "values": {"host_band_gap_eV": 1.16}, "structure": {"cell": {"a": 5.23, "c": 10.712}, "sites": [["Cu", "4d", 0, 0.5, 0.25], ["Be", "2a", 0, 0, 0], ["Sn", "2b", 0, 0, 0.5], ["S", "8i", 0.2243, 0.2243, 0.1255]], "relaxed_in": "r²SCAN", "starting_structure": "a calculated one, made by putting other elements into a structure from the Materials Project or the Crystallography Open Database and relaxing it with the learned potential PET-OMat"}, "ground_state": {"method": "r²SCAN", "program": "our DFT code", "energy_above_hull_meV_per_atom": 26, "magnetic_order": "none"}, "notes_on_the_results": {"notes": ["Charges from +2 to 0 were calculated, in a supercell of 48 atoms whose images lie 9.9 Å apart. There, at one mean-value k-point, away from Γ, VASP relaxed twelve defect structures with PBEsol, and then, with r²SCAN, the best at each charge that the defect held. A relaxation stops, often at its first step in the second functional, once it is predicted to gain under 4 meV more in the first or 8 meV in the second, and that gain is counted. One that runs out of steps may have up to 50 meV left. The size correction (after Kumagai and Oba) uses a static permittivity of 9.6 to 10.8 by axis, from our DFT code's perturbation theory with r²SCAN. That functional gives this crystal a direct gap of only 0.34 eV, so the permittivity is a rough one, from a coarse k-mesh that avoids the points of high symmetry.", "VASP then ran HSE06 on two of the defect's structures and on the perfect cell, with the atoms held. Those are the states that were stable in r²SCAN or might become so, and the hybrid hasn't tested any other charge. The valence-band top is the perfect cell's highest level, moved by r²SCAN's step from its k-point to the true top, and the gap of 1.2 eV is HSE06's by our DFT code. These values leave out spin–orbit coupling, which hardly changes the ground state's gap.", "As the Fermi level rises through the gap, the defect's charge seems to go from +2 to 0. (+2/0) isn't settled: at a charge of +1, not every starting structure settled in the search for a distortion that traps its electron. Whatever that state's energy, the charges +2 and 0 cross 0.64 eV above the valence-band top and 0.52 eV below the conduction-band bottom. The charge of 0 may not be stable at all, since the state at a charge of +1 may lie lower. No negative state was found to be stable in the gap.", "Counting from the valence-band top, the study from r²SCAN's energies, in the same gap, has (+2/0) unsettled at 0.67 eV.", "At a charge of +2, it has 4 S at 2.64 Å, where Cu had 4 S at 2.29 Å. At a charge of 0, it has 5 S at 2.64 to 2.84 Å, where Cu had 4 S at 2.29 Å, and lies 0.5 Å off the site, and one S atom has moved 1.0 Å towards the defect's site.", "The 4f electrons of Sm are held in the core, so any band edge, level or trapping that they would bring is left out. No run was made at a negative charge, since the search stops where PBEsol shows no level of the defect's own for more electrons, so such a state isn't ruled out. Not every starting structure settled in the search for a distortion that traps an electron at a charge of +2, so a lower state at a charge of +1 may have been missed."]}, "run_times": {"this_property": ["Our DFT code, HSE06 single point with band energies (8 atoms, 5×5×5 k-mesh, bands at 1 k-point): 39 s on 16 vCPUs (AMD EPYC).", "Our DFT code, r²SCAN single point with band energies (8 atoms, 147 k-points, bands at 4 k-points): 9 s on 4 vCPUs (AMD EPYC).", "Our DFT code, r²SCAN DFPT permittivity and Born charges with their ground state (8 atoms, 75 k-points): 4.8 min on 4 vCPUs (AMD EPYC).", "Our DFT code, r²SCAN DFPT Γ-point phonons with their ground state (8 atoms, 75 k-points): 15 min on 4 vCPUs (AMD EPYC).", "pydefect, finite-size charge corrections, 9 runs: 2 s each on 4 vCPUs (AMD EPYC), summing to 18 s.", "Its runs, timed or not, include those on the perfect crystal, and the semilocal search for the defect's structures."]}}